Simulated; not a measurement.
{"formula": "Sb4Te3Se3", "space_group": "Cm", "property": "dielectric response", "method": {"name": "r²SCAN perturbation theory for the field, and r²SCAN+rVV10 finite displacements for the vibrations, at 0 K", "program": "dft", "known_error": "In our tests against measurements, in r²SCAN, electronic permittivities were typically 5% off (81 crystals)."}, "notes": ["The remaining notes are on the crystal's structure and ground state.", "Without spin–orbit coupling, a narrow gap in r²SCAN+rVV10 of a compound of Sb, Te, Hg or Tl can be too wide as well as too narrow.", "With spin–orbit coupling a gap in r²SCAN+rVV10 is usually too narrow, so it needn't be nearer the real one than the gap without."], "caution": "Some of these results are doubtful; see the notes after them.", "structure": {"cell": {"a": 20.249, "b": 4.159, "c": 7.199, "beta": 96.97}, "sites": [["Sb", "2a", 0, 0, 0], ["Sb", "2a", 0.18, 0, 0.3885], ["Sb", "2a", 0.4971, 0, 0.4998], ["Sb", "2a", 0.6774, 0, 0.8991], ["Te", "2a", 0.4119, 0, 0.807], ["Te", "2a", 0.7654, 0, 0.5897], ["Te", "2a", 0.9111, 0, 0.3008], ["Se", "2a", 0.0897, 0, 0.6987], ["Se", "2a", 0.253, 0, 0.088], ["Se", "2a", 0.5885, 0, 0.1969]], "relaxed_in": "r²SCAN+rVV10", "starting_structure": "a calculated one from the Materials Project"}, "values": {"static_permittivity": null, "electronic_permittivity": null, "ionic_permittivity": null, "refractive_index": null, "principal_refractive_indices": null, "birefringence": null, "reflectance_below_the_gap": null, "electronic_polarisability_Å3_per_formula_unit": null, "static_permittivity_tensor": null, "electronic_permittivity_tensor": null, "born_charges_e": null, "infrared_active_frequencies_cm-1": null, "permittivity_that_each_adds": null, "other_optical_frequencies_cm-1": null, "highest_polar_longitudinal_frequency_cm-1": null}, "ground_state": {"method": "r²SCAN+rVV10", "program": "dft", "energy_above_hull_meV_per_atom": 3, "magnetic_order": "none"}, "notes_on_the_results": {"notes": ["The numbers that follow are only as calculated, and are too unsure to count as results. In r²SCAN+rVV10 the least direct gap is only 0.23 eV, under our limit of 0.3 eV, below which the response to a field may not be converged. The response to a field didn't converge with the k-points. The DFT code puts the error of ε∞ at 2.7.", "Electronic permittivity ε∞, with the ions held: 32.99 along b, and from 18.58 to 32.63 in the plane of a and c, with a mean of 28.07. Well below the gap and above the vibrations, the mean gives a refractive index of 5.298, and the birefringence is 1.433. Light that passes straight through the layers has indices of 5.712 and 5.744, which differ by 0.031. The least direct gap is only 0.23 eV in r²SCAN, whose gaps are usually too narrow, so the electronic permittivity and the figures that follow from it may be too large. In our tests r²SCAN's ε∞ was 7% above measurement in GaAs, but 29% in Cu₂O, whose band edge has d states.", "Born charges in e, as means over directions, with their range over an element's sites: Sb +5.41 to +6.46, Te −3.51 to −2.73, Se −5.79 to −4.09.", "Static permittivity, with the ions free and the cell held: 194 along b, and from 22.7 to 147 in the plane of a and c, with a mean of 121. For a field straight across the layers the static permittivity is 22.7. Of the 92.9 that the ions add to the mean permittivity, 30.4 comes from the vibration at 72 cm⁻¹ (kinetic energy 47% Sb, 33% Te and 20% Se), 17.4 from that at 81 cm⁻¹ (56% Sb, 23% Te and 21% Se) and 15.7 from that at 42 cm⁻¹ (78% Sb and 20% Te). The polar vibrations' mean frequency, weighted by what each adds and taken over inverse squares, is 60 cm⁻¹.", "Optical vibrations at Γ, without the longitudinal shift, run from 42 to 190 cm⁻¹, and number 27. The lowest optical vibration's kinetic energy is 78% Sb and 20% Te, and the highest one's 58% Sb, 23% Te and 19% Se. With the field that a long polar wave brings, the highest frequency in any direction is 190 cm⁻¹.", "Spin–orbit coupling closes the gap in r²SCAN+rVV10, so these values, which leave it out, may be far off."]}, "run_times": {"this_property": ["r²SCAN+rVV10 finite-difference Γ-point phonons with their ground state (10 atoms, 144 k-points): 8.4 min on 16 vCPUs (Intel Xeon).", "r²SCAN DFPT permittivity and Born charges with their ground state (10 atoms, 144 k-points, 720-point k-mesh for the field's response in a reduced basis): 7.9 min on 16 vCPUs (AMD EPYC).", "r²SCAN DFPT permittivity and Born charges with their ground state (10 atoms, 540 k-points, 4,480-point k-mesh for the field's response in a reduced basis): 22 min on one H100 GPU.", "Together these used 4.3 vCPU-hours and 22 min of an H100."]}}